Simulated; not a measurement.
{"formula": "SrIrVO6", "space_group": "C2", "property": "orbital make-up of the electronic states", "method": {"name": "r²SCAN, with Löwdin's projections of the states", "program": "our DFT code", "known_error": "In our tests on 61 crystals, our DFT code and VASP agreed within 0.05 eV on a centre and 1 point on a share nine times in ten, but another choice of orbitals often changes a share by 10 to 60% of itself, and typically moves a centre by 0.1 eV, or by 0.3 for an early metal's d and 0.7 for a metal's p."}, "notes": ["Our DFT code projects the states on free atoms' orbitals, made orthogonal by Löwdin's method, and our own script averages over energy, so counts and shares are approximate.", "A shell's centre is the mean energy of the middle 80% of its filled states, over all its element's atoms, and its marks are the means around their 10% and 90% points. Its count includes its share of the bonds, so a formally empty shell has one too.", "What a shell has below the lowest energy that is counted, as in the 2s bands of N, O and F, is left out, so its count can be short.", "Energies are from the valence-band top, and states are counted down to −12 eV. A shell may have gaps between its marks, so its centre is a mean and needn't be a level. Weight in a distant band can pull a mark far out, and the centre too.", "The shares of the highest filled and the lowest empty state are means over any states that are degenerate with them. Those within 0.3 eV can differ, since a flatter band nearby can outweigh that state.", "The rest of the states lies in shells that aren't named, such as most elements' outer s, or in no orbital, as between the atoms. Most metals' empty p shells aren't projected on, so their neighbours' counts and shares take in part of that weight.", "The empty d shell of Sr is projected on for the shares, and not for the counts.", "The d shell of Sr is wide enough to take in part of the neighbours' states, so its weight in the filled states can be too high.", "These states are calculated without spin–orbit coupling, which would split Ir 5d.", "The remaining notes are on the crystal's structure and ground state.", "With spin–orbit coupling a gap in r²SCAN is usually too narrow, so it needn't be nearer the real one than the gap without.", "The magnetic orders were compared without spin–orbit coupling, which is strong on Ir, and can change which is lowest.", "r²SCAN can choose the wrong magnetic order, or give one to a crystal that really has none."], "caution": "The crystal's structure or ground state is in some doubt; see the notes after the results.", "values": {"filled_shells": {"Ir 5d": {"electrons_per_atom": 6.3, "centre_eV": -4.31, "lower_mark_eV": -6.7, "upper_mark_eV": -0.3}, "V 3d": {"electrons_per_atom": 2.9, "centre_eV": -4.4, "lower_mark_eV": -6.5, "upper_mark_eV": -1.3}, "O 2p": {"electrons_per_atom": 4.9, "centre_eV": -3.68, "lower_mark_eV": -6.3, "upper_mark_eV": -1.5}}, "shares_within_0.3_eV_of_the_valence_band_top_percent": {"O 2p": 46, "Ir 5d": 45, "V 3d": 6, "Sr 4d": 1, "the rest": 2}, "shares_within_0.3_eV_of_the_conduction_band_bottom_percent": {"Ir 5d": 47, "O 2p": 36, "V 3d": 13, "Sr 4d": 1, "the rest": 2}, "shares_of_the_highest_filled_state_percent": {"O 2p": 53, "Ir 5d": 40, "V 3d": 4, "the rest": 2}, "shares_of_the_lowest_empty_state_percent": {"Ir 5d": 48, "O 2p": 33, "V 3d": 15, "Sr 4d": 2, "the rest": 3}}, "structure": {"cell": {"a": 11.584, "b": 8.758, "c": 5.18, "beta": 114.58}, "sites": [["Sr", "2a", 0, 0, 0], ["Sr", "2b", 0, 0.4171, 0.5], ["Ir", "4c", 0.2466, 0.7893, 0.7307], ["V", "4c", 0.2274, 0.6322, 0.2111], ["O", "4c", 0.1475, 0.7795, 0.2961], ["O", "4c", 0.1479, 0.2468, 0.8754], ["O", "4c", 0.1501, 0.1616, 0.3927], ["O", "4c", 0.1503, 0.6294, 0.8235], ["O", "4c", 0.1521, 0.471, 0.2846], ["O", "4c", 0.1519, 0.9497, 0.7791]], "relaxed_in": "r²SCAN", "starting_structure": "a calculated one from the Alexandria database"}, "ground_state": {"method": "r²SCAN", "program": "our DFT code", "energy_above_hull_meV_per_atom": 115, "magnetic_order": "antiferromagnetic"}, "notes_on_the_results": {"notes": ["The remaining notes are on the crystal's structure and ground state.", "The crystal's relaxation began in space group P312 with 9 atoms in the primitive cell, and didn't keep that symmetry.", "The pattern of the opposed spins is in doubt, since the order that was lowest in rougher runs seems to lack a change of structure by which the ground state gained.", "Against the structure on which the magnetic orders were first compared, the lowest one's relaxation strains the crystal by up to 2.0% and shifts atoms by up to 0.38 Å.", "The ground state's band edges weren't searched for again with spin–orbit coupling, so its gap with that may be too wide.", "Without a U, the gap in r²SCAN of a compound with moments on an open d shell can be several times too narrow."]}, "run_times": {"this_property": ["Our DFT code, r²SCAN single point with density of states, 2 runs (36 atoms, 5×5×5 k-mesh, 9×9×9 k-mesh for the density of states, spin-polarised): 24 to 26 min each on 16 vCPUs (AMD EPYC).", "Of these, the runs added for the analysis of the shells (methods run: r²SCAN) used 6.5 vCPU-hours.", "Of these, the runs added for the analysis of the band edges (methods run: r²SCAN) used 6.8 vCPU-hours.", "A calculation may also rest on runs that weren't added for it."]}}